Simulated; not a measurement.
{"formula": "KMnBi", "space_group": "P4/nmm", "property": "dielectric response", "method": {"name": "r²SCAN+rVV10 finite displacements for the vibrations and the Born charges, by forces and Berry phases, and HSE06 perturbation theory for the electronic permittivity, at 0 K, in its magnetic order", "program": "dft", "known_error": "In our tests of this method on magnetic insulators in which HSE06 gave a value, most of them with a U, the electronic permittivity was typically 5% from the measured one (12 crystals, whose mean errors reached 10%), and the static one typically 7% (15, many measured at room temperature, whose mean errors reached 21%)."}, "notes": ["Perturbation theory here doesn't take r²SCAN with spin, so the electronic permittivity is HSE06's, on the same structure.", "The indices and the reflectance, at normal incidence, hold well below the gap and above the vibrations, and the polarisability is by Clausius and Mossotti's relation. A single permittivity is a mean over directions, and the single index and the reflectance follow from the mean electronic permittivity. The principal indices are listed lowest first, and the birefringence is their spread.", "Tensors have x along a and y in the plane of a and b, and a Born tensor is that of the atom at its site's listed position, with a row for each direction of the field.", "The listed frequencies are harmonic, at Γ and transverse, with each degenerate set given once. Stability away from Γ wasn't calculated.", "The remaining notes are on the crystal's structure and ground state.", "The ground state's two gaps alone don't show whether spin–orbit coupling has inverted the bands.", "Without spin–orbit coupling, the gap in r²SCAN+rVV10 of a compound of Pb, Bi or Po can be far wider than the real one, as it is in PbTe and Bi₂Te₃.", "With spin–orbit coupling a gap in r²SCAN+rVV10 is usually too narrow, unless the bands are inverted, so it needn't be nearer the real one than the gap without.", "r²SCAN+rVV10 can choose the wrong magnetic order, or give one to a crystal that really has none."], "caution": "Some of these results are doubtful; see the notes after them.", "values": {"static_permittivity": 11.1, "electronic_permittivity": 8.27, "ionic_permittivity": 2.81, "refractive_index": 2.88, "principal_refractive_indices": [2.521, 3.037, 3.037], "birefringence": 0.516, "reflectance_below_the_gap": 0.234, "electronic_polarisability_Å3_per_formula_unit": 15.5, "static_permittivity_tensor": [[12.0, 0, 0], [0, 12.0, 0], [0, 0, 9.24]], "electronic_permittivity_tensor": [[9.23, 0, 0], [0, 9.23, 0], [0, 0, 6.36]], "born_charges_e": [{"site": "K", "mean": 1.08, "tensor": [[0.96, 0, 0], [0, 0.96, 0], [0, 0, 1.33]]}, {"site": "Mn", "mean": 1.12, "tensor": [[1.58, 0, 0], [0, 1.58, 0], [0, 0, 0.21]]}, {"site": "Bi", "mean": -2.2, "tensor": [[-2.54, 0, 0], [0, -2.54, 0], [0, 0, -1.53]]}], "infrared_active_frequencies_cm-1": [103, 112, 151, 184], "permittivity_that_each_adds": [0.96, 0.63, 1.22, 0.0], "other_optical_frequencies_cm-1": [52, 87, 114, 118, 146, 152], "highest_polar_longitudinal_frequency_cm-1": 184}, "structure": {"origin_choice": 2, "cell": {"a": 4.718, "c": 8.254}, "sites": [["K", "2c", 0.25, 0.25, 0.346], ["Mn", "2a", 0.75, 0.25, 0], ["Bi", "2c", 0.25, 0.25, 0.8011]], "relaxed_in": "r²SCAN+rVV10", "starting_structure": "a calculated one from the Materials Project"}, "ground_state": {"method": "r²SCAN+rVV10", "program": "dft", "energy_above_hull_meV_per_atom": 0, "magnetic_order": "antiferromagnetic"}, "notes_on_the_results": {"notes": ["Of the 2.81 that the ions add to the mean permittivity, 1.22 comes from the vibration at 151 cm⁻¹ (kinetic energy 77% Mn and 22% Bi), 0.96 from that at 103 cm⁻¹ (83% K and 16% Bi) and 0.63 from that at 112 cm⁻¹ (87% K). The polar vibrations' mean frequency, weighted by what each adds and taken over inverse squares, is 120 cm⁻¹.", "The lowest optical vibration's kinetic energy is 80% Bi and 14% Mn, and the highest one's 82% Mn and 15% Bi.", "Spin–orbit coupling may invert the bands, and these values, which leave it out, could then be far off.", "Where the gap without exact exchange is narrow or closed, as it is here, HSE06's electronic permittivity can be far off.", "Whether it has a gap depends on its magnetic state, since it is a metal in at least one other that was tried.", "The structure's symmetry forbids piezoelectricity.", "For comparison, the crystal was relaxed again and calculated wholly in PBEsol, with a U of 3.9 eV on Mn, without dispersion forces. Its volume there is 3.3% larger. Its gap on the k-mesh is then 0.48 eV. That gives a mean electronic permittivity of 10.34 and a static one of 14.1, with the lowest vibration at 51 cm⁻¹. That relaxation, and any run in PBEsol with phonons or Berry phases, count in this record's times, but not in its values."]}, "run_times": {"this_property": ["r²SCAN+rVV10 finite-difference Γ-point phonons with their ground state (6 atoms, 128 k-points, spin-polarised): 98 s on 16 vCPUs (Intel Xeon).", "r²SCAN+rVV10 single point with Berry-phase polarisation (6 atoms, 320 k-points, spin-polarised): 33 s on 4 vCPUs (Intel Xeon).", "r²SCAN+rVV10 single point with Berry-phase polarisation, 8 runs (6 atoms, 320 k-points, spin-polarised): 15 to 37 s each on 16 vCPUs (Intel Xeon), summing to 3.2 min.", "HSE06 single point (6 atoms, 75 k-points, spin-polarised): 47 s on 16 vCPUs (Intel Xeon).", "HSE06 DFPT permittivity and Born charges with their ground state (6 atoms, 75 k-points, 1,152-point non-uniform k-mesh for the field's response in a reduced basis, 18-point k-mesh for the exact exchange in that response, spin-polarised): 21 min on 32 vCPUs (Intel Xeon).", "PBEsol+U single point, 5 runs (6 atoms, spin-polarised): from 8 s (36 k-points, light settings) to 29 s (256 k-points) on 4 vCPUs (Intel Xeon), summing to 77 s.", "PBEsol+U relaxation (6 atoms, 100 k-points, spin-polarised, 5 steps): 28 s on 4 vCPUs (Intel Xeon).", "PBEsol+U search for the lowest filling of the orbitals (6 atoms, 18 k-points, spin-polarised, light settings): 7 s on 4 vCPUs (Intel Xeon).", "PBEsol+U single point with band energies, 6 runs (6 atoms, 192 k-points, spin-polarised): from 22 s (bands at 6 k-points) to 42 s (bands at 73 k-points) on 4 vCPUs (Intel Xeon), summing to 2.6 min.", "PBEsol+U DFPT Γ-point phonons, permittivity and Born charges with their ground state (6 atoms, 192 k-points, 2,560-point non-uniform k-mesh for the field's response in a reduced basis, spin-polarised): 6.7 min on 16 vCPUs (Intel Xeon).", "Together these used 15 vCPU-hours."]}}